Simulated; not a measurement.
{"material": "amorphous SiO₂/largely crystalline HfO₂ with an oxide layer of 75% Pa and 25% Ga", "family": "dipole layers between amorphous silica and largely crystalline hafnia", "design": {"dopant": "Pa", "codopant": "Ga", "share": 25}, "added_cations_1e14_per_cm2": {"Ga": 1.81, "Pa": 5.44}, "method": "Learned potentials made this structure. NEP89 quenched the two films, and PET-MAD relaxed them, and then, with every mass set to 25 u, melted the middle of the stack at 5000 K, held it at 3200 K for 4.5 ps, cooled it to 1400 K in 9 ps and then to 100 K, and relaxed it. r²SCAN at 500 eV (PAW, Γ point, dipole correction) then relaxed it for up to 12 steps, towards 0.12 eV/Å. Atoms tagged 0 stayed where the potentials put them, and those tagged 2 moved as one body. The undoped stacks' and crystalline oxides' values were calculated beforehand in the DFT code, with the same PAW files. A threshold shift is the vacuum step of a blank, which is the same stack with a layer of HfO₂, less this stack's.", "check_against_measurements": "This method missed its check: for six elements, differences between mean shifts were 0.32 V off, where 0.25 was allowed and predicting no change gives 0.44. That supports a large change's direction, and not its size. The other quantities are unchecked. No measured shift was compared for Ga. No measured shift was compared for Pa.", "limits": "There is no silicon channel, gate metal or fixed charge, and the layer was put at the interface by hand. The potentials have no explicit long-range electrostatics. PET-MAD's energies favour large dipoles more than r²SCAN's do, so it probably exaggerates differences between layers. The slab's free faces can set its gap. The melt's height is fixed by an assumed volume for each oxide, which the added thickness mostly repeats.", "note": "This is one small glass. Its step scatters from glass to glass by 0.6 to 1.2 V, depending on the layer, so only the mean of many is a prediction. A state's shares are as the DFT code divides it among the atoms, and another division would give other shares.", "zero_of_the_shifts": "The blank only adds HfO₂ to HfO₂, which should shift nothing, yet its vacuum step lies 0.26 ± 0.05 V from that of the stack with no layer, for an unknown cause. So the zero of these shifts is unsure by about that much, and those from the blank were mostly more negative than the measured ones. This layer's mean shift is negative from the blank and positive from the stack with no layer, so the calculation doesn't show which way it moves a threshold.", "threshold_shift_of_all_cells_V": {"mean": -0.136, "standard_error": 0.065, "cells": 128, "mean_from_the_stack_with_no_layer": 0.129}, "r2SCAN": {"vacuum_step_hafnia_less_silica_eV": -0.994, "slab_gap_eV": 2.648, "highest_filled_state_shares": {"Si": 0.0, "O": 0.95, "Hf": 0.05, "Pa": 0.0, "Ga": 0.0}, "lowest_empty_state_shares": {"Si": 0.0, "O": 0.12, "Hf": 0.0, "Pa": 0.87, "Ga": 0.0}, "threshold_shift_V": -0.923, "largest_force_left_eV_per_angstrom": 0.118, "dopants": {"Ga": {"effective_coordination_number": 3.89, "oxygen_bond_angstrom": 1.841, "share_of_its_oxygens_on_Si": 0.5, "share_of_its_oxygens_on_Hf": 0.5}, "Pa": {"effective_coordination_number": 5.51, "oxygen_bond_angstrom": 2.181, "share_of_its_oxygens_on_Si": 0.4, "share_of_its_oxygens_on_Hf": 0.57}}, "Si_O_Si_bridges": 40, "oxygens_on_one_Si": 16, "O_O_bonds": 0}, "structure_from_the_learned_potentials": {"cell_angstrom": [10.5, 10.5, 29.0], "elements": "Si Si O O Si O Si O O O O O Si O O O Si O O O O Si O O Si O O O O O Si O O O O O O Si O O Si O O O Si O O O O O O Si O Si O O O Si O Si Si O Si Si Si Si Si O Si O Si O O O O Hf O Hf O O Hf O O Hf Hf Hf O Hf Hf O Hf O O O O O O O O Hf Hf O O O Hf Hf O Hf O O O O O Hf O O Hf Hf O O O Hf O O O O O Hf O O O Hf Hf O O O O Hf Hf Hf O O O O O Pa Pa O O O Pa O O O Ga O Pa O Pa O O Pa O O Ga O O O O O", "tags": "11101100101010010100111100111001100011101110011100100000011110100000011022212222111112112111122221212221221222112112221111211121112221221121212111111111111111111111111111", "positions_angstrom": [[5.018, 8.154, 13.803], [0.376, 5.865, 10.198], [9.791, 7.056, 9.784], [8.092, 8.083, 7.505], [0.272, 3.046, 8.798], [4.823, 7.823, 12.175], [3.524, 4.917, 7.53], [3.116, 3.634, 6.586], [1.861, 9.266, 9.96], [4.098, 6.416, 5.039], [4.232, 2.971, 11.128], [0.769, 2.7, 5.609], [10.393, 1.479, 11.595], [2.774, 8.664, 6.008], [2.64, 6.227, 7.171], [7.752, 1.616, 9.381], [5.498, 5.743, 5.671], [0.465, 4.613, 9.167], [1.29, 6.825, 5.083], [4.812, 10.078, 5.603], [3.659, 0.493, 10.612], [4.57, 4.341, 10.333], [6.487, 7.44, 14.091], [1.03, 0.374, 11.801], [6.309, 0.128, 5.797], [5.06, 5.32, 7.177], [10.201, 8.645, 11.692], [10.025, 3.731, 14.94], [3.55, 4.526, 9.087], [6.863, 2.955, 7.24], [2.055, 2.389, 6.566], [5.177, 1.873, 9.024], [9.394, 0.568, 20.226], [10.346, 6.828, 7.424], [1.585, 2.335, 8.124], [8.13, 5.674, 8.518], [0.133, 2.472, 12.853], [7.693, 1.64, 11.006], [6.179, 1.171, 11.391], [6.619, 6.899, 5.615], [5.988, 3.541, 15.1], [10.48, 2.225, 10.153], [4.539, 8.731, 9.857], [3.594, 10.123, 8.038], [2.75, 7.057, 5.778], [7.882, 5.852, 11.378], [6.144, 4.374, 9.884], [4.253, 5.434, 11.456], [6.418, 1.572, 5.038], [9.166, 7.465, 5.183], [8.07, 3.098, 11.583], [3.431, 10.082, 6.431], [10.021, 4.987, 5.672], [7.791, 7.989, 5.897], [2.642, 0.963, 6.067], [6.151, 4.342, 5.063], [6.517, 0.387, 7.382], [1.16, 9.308, 11.454], [2.147, 3.506, 16.053], [3.355, 9.772, 9.585], [4.822, 1.587, 10.587], [9.66, 3.036, 7.593], [7.166, 5.644, 9.904], [9.029, 7.041, 8.344], [10.364, 6.546, 5.813], [6.956, 3.012, 5.607], [6.589, 1.735, 8.267], [8.534, 3.008, 5.21], [9.867, 3.431, 6.018], [0.701, 6.002, 16.111], [5.676, 8.11, 10.788], [7.341, 9.453, 5.344], [5.966, 7.458, 23.956], [8.358, 9.207, 21.949], [3.158, 0.458, 23.904], [1.087, 2.408, 14.749], [5.637, 2.208, 22.145], [9.775, 0.454, 22.434], [5.965, 0.459, 23.957], [3.109, 9.209, 21.947], [5.474, 7.573, 18.549], [10.024, 5.712, 18.399], [0.477, 9.175, 18.887], [2.858, 2.408, 19.796], [5.72, 3.658, 18.512], [7.11, 9.207, 23.534], [1.689, 7.164, 19.781], [2.323, 0.144, 16.746], [4.524, 7.458, 22.43], [2.675, 6.388, 17.682], [9.526, 4.661, 16.671], [9.22, 3.07, 17.812], [9.175, 6.462, 13.782], [5.637, 5.707, 22.144], [3.108, 2.209, 21.947], [0.716, 0.455, 23.96], [3.108, 5.711, 21.948], [0.443, 0.975, 15.99], [8.406, 3.959, 23.908], [3.161, 5.624, 19.707], [1.862, 5.705, 23.535], [5.965, 3.959, 23.958], [0.386, 9.207, 22.147], [0.069, 5.268, 11.684], [7.111, 5.707, 23.535], [1.861, 2.206, 23.535], [9.507, 7.508, 20.357], [7.11, 2.207, 23.535], [0.716, 3.956, 23.963], [3.157, 3.958, 23.903], [6.397, 9.417, 18.919], [9.656, 3.912, 20.403], [8.358, 2.209, 21.95], [9.79, 9.707, 16.135], [4.416, 0.331, 16.611], [3.158, 7.458, 23.906], [9.774, 7.456, 22.435], [4.525, 3.959, 22.43], [6.653, 1.726, 19.056], [2.023, 0.859, 18.637], [4.351, 3.882, 20.346], [8.627, 5.667, 19.863], [0.386, 5.706, 22.148], [1.274, 8.971, 16.418], [3.661, 9.175, 18.29], [4.877, 5.505, 18.468], [0.385, 2.206, 22.15], [0.706, 7.234, 17.815], [2.659, 1.009, 14.836], [8.912, 0.734, 11.612], [0.718, 7.456, 23.959], [1.862, 9.205, 23.534], [9.774, 3.956, 22.436], [4.114, 0.47, 20.281], [8.407, 7.458, 23.909], [8.407, 0.456, 23.907], [7.29, 7.002, 19.103], [8.587, 2.392, 19.544], [4.525, 0.459, 22.432], [5.159, 0.459, 18.525], [5.636, 9.209, 22.144], [7.292, 4.156, 19.604], [8.358, 5.71, 21.95], [8.673, 0.01, 17.582], [6.183, 6.93, 9.821], [2.32, 9.203, 19.881], [8.448, 8.097, 12.749], [1.835, 6.529, 10.386], [7.261, 4.003, 14.172], [2.108, 8.543, 12.509], [2.821, 5.469, 15.755], [8.95, 9.364, 14.384], [6.304, 3.23, 16.654], [4.268, 7.453, 20.274], [4.518, 0.767, 14.792], [5.446, 7.499, 16.613], [8.675, 9.195, 19.226], [4.176, 2.352, 18.309], [2.699, 6.515, 12.332], [9.382, 8.081, 17.255], [6.991, 8.876, 11.34], [8.947, 4.476, 12.952], [2.243, 4.964, 13.776], [5.043, 9.72, 14.026], [6.429, 6.346, 15.639], [1.938, 4.067, 19.422], [3.742, 7.25, 14.342], [5.103, 4.961, 15.226], [5.258, 2.328, 14.357], [7.867, 5.58, 16.375]]}, "structure_after_r2SCAN": {"cell_angstrom": [10.5, 10.5, 29.0], "elements": "Si Si O O Si O Si O O O O O Si O O O Si O O O O Si O O Si O O O O O Si O O O O O O Si O O Si O O O Si O O O O O O Si O Si O O O Si O Si Si O Si Si Si Si Si O Si O Si O O O O Hf O Hf O O Hf O O Hf Hf Hf O Hf Hf O Hf O O O O O O O O Hf Hf O O O Hf Hf O Hf O O O O O Hf O O Hf Hf O O O Hf O O O O O Hf O O O Hf Hf O O O O Hf Hf Hf O O O O O Pa Pa O O O Pa O O O Ga O Pa O Pa O O Pa O O Ga O O O O O", "tags": "11101100101010010100111100111001100011101110011100100000011110100000011022212222111112112111122221212221221222112112221111211121112221221121212111111111111111111111111111", "positions_angstrom": [[4.855, 8.487, 13.704], [0.448, 5.968, 10.135], [9.819, 7.107, 9.757], [8.092, 8.083, 7.505], [0.276, 3.065, 8.794], [4.676, 7.927, 12.132], [3.524, 4.917, 7.53], [3.116, 3.634, 6.586], [1.755, 9.478, 9.922], [4.098, 6.416, 5.039], [4.144, 2.961, 11.096], [0.769, 2.7, 5.609], [10.377, 1.652, 11.654], [2.774, 8.664, 6.008], [2.64, 6.227, 7.171], [7.738, 1.664, 9.409], [5.498, 5.743, 5.671], [0.456, 4.632, 9.207], [1.29, 6.825, 5.083], [4.812, 10.078, 5.603], [3.779, 0.398, 10.648], [4.508, 4.349, 10.339], [6.397, 7.93, 13.993], [1.004, 0.53, 11.902], [6.309, 0.128, 5.797], [5.06, 5.32, 7.177], [10.026, 8.948, 11.515], [10.062, 4.302, 14.776], [3.508, 4.523, 9.082], [6.863, 2.955, 7.24], [2.055, 2.389, 6.566], [5.175, 1.862, 9.027], [9.399, 1.172, 20.135], [10.346, 6.828, 7.424], [1.585, 2.335, 8.124], [8.13, 5.674, 8.518], [0.125, 2.766, 12.806], [7.688, 1.806, 11.031], [6.186, 1.328, 11.446], [6.619, 6.899, 5.615], [6.015, 3.988, 15.019], [10.462, 2.255, 10.149], [4.336, 8.563, 9.784], [3.594, 10.123, 8.038], [2.75, 7.057, 5.778], [7.934, 5.82, 11.237], [6.081, 4.376, 9.884], [4.175, 5.462, 11.448], [6.418, 1.572, 5.038], [9.166, 7.465, 5.183], [8.106, 3.248, 11.588], [3.431, 10.082, 6.431], [10.021, 4.987, 5.672], [7.791, 7.989, 5.897], [2.642, 0.963, 6.067], [6.151, 4.342, 5.063], [6.517, 0.387, 7.382], [1.04, 9.491, 11.398], [2.082, 4.053, 16.162], [3.309, 9.775, 9.57], [4.827, 1.6, 10.592], [9.66, 3.036, 7.593], [7.116, 5.636, 9.848], [9.029, 7.041, 8.344], [10.364, 6.546, 5.813], [6.956, 3.012, 5.607], [6.589, 1.735, 8.267], [8.534, 3.008, 5.21], [9.867, 3.431, 6.018], [0.734, 6.593, 16.007], [5.552, 8.119, 10.73], [7.341, 9.453, 5.344], [5.962, 8.078, 23.833], [8.354, 9.826, 21.826], [3.155, 1.077, 23.781], [1.203, 3.027, 14.65], [5.633, 2.827, 22.022], [9.771, 1.074, 22.311], [5.962, 1.078, 23.833], [3.105, 9.828, 21.824], [5.49, 8.152, 18.41], [10.01, 6.313, 18.25], [0.493, 9.798, 18.862], [2.868, 3.014, 19.675], [5.726, 4.25, 18.42], [7.106, 9.826, 23.411], [1.71, 7.783, 19.653], [2.356, 0.729, 16.649], [4.52, 8.077, 22.306], [2.664, 6.979, 17.59], [9.573, 5.231, 16.545], [9.252, 3.654, 17.68], [8.987, 6.914, 13.491], [5.633, 6.326, 22.021], [3.104, 2.828, 21.824], [0.713, 1.074, 23.837], [3.104, 6.33, 21.824], [0.5, 1.586, 15.88], [8.403, 4.578, 23.785], [3.155, 6.235, 19.601], [1.858, 6.324, 23.411], [5.962, 4.578, 23.835], [0.383, 9.826, 22.023], [0.297, 5.548, 11.713], [7.107, 6.326, 23.412], [1.858, 2.825, 23.411], [9.518, 8.109, 20.225], [7.107, 2.826, 23.412], [0.712, 4.575, 23.839], [3.153, 4.577, 23.78], [6.392, 10.001, 18.741], [9.663, 4.524, 20.27], [8.354, 2.828, 21.827], [9.8, 10.385, 16.113], [4.475, 0.893, 16.466], [3.154, 8.078, 23.782], [9.77, 8.075, 22.312], [4.521, 4.578, 22.307], [6.659, 2.323, 18.982], [2.032, 1.456, 18.527], [4.363, 4.483, 20.217], [8.639, 6.272, 19.743], [0.382, 6.325, 22.025], [1.248, 9.583, 16.366], [3.602, 9.785, 18.107], [4.866, 6.089, 18.334], [0.382, 2.825, 22.026], [0.697, 7.84, 17.738], [2.707, 1.598, 14.716], [8.882, 0.888, 11.71], [0.714, 8.075, 23.836], [1.859, 9.824, 23.41], [9.77, 4.575, 22.312], [4.117, 1.055, 20.146], [8.403, 8.077, 23.786], [8.403, 1.076, 23.784], [7.294, 7.612, 18.989], [8.607, 2.993, 19.42], [4.522, 1.078, 22.308], [5.195, 1.074, 18.395], [5.632, 9.828, 22.021], [7.315, 4.76, 19.463], [8.354, 6.329, 21.826], [8.688, 0.676, 17.552], [6.128, 6.921, 9.825], [2.369, 9.831, 19.757], [8.362, 8.702, 12.775], [1.916, 6.646, 10.222], [7.302, 4.435, 14.105], [1.898, 8.556, 12.399], [2.833, 5.95, 15.766], [8.943, 9.91, 14.386], [6.328, 3.723, 16.578], [4.26, 8.095, 20.122], [4.535, 1.202, 14.631], [5.446, 8.021, 16.475], [8.659, 9.813, 19.166], [4.187, 2.937, 18.186], [2.604, 6.584, 12.218], [9.374, 8.757, 17.247], [6.822, 8.976, 11.24], [8.956, 4.78, 12.852], [2.254, 5.154, 13.816], [4.788, 10.072, 13.832], [6.411, 6.815, 15.54], [1.952, 4.679, 19.323], [3.615, 7.562, 14.301], [5.122, 5.407, 15.128], [5.339, 2.753, 14.248], [7.915, 6.145, 16.238]]}, "run_times": ["melt and quench of 2 cells with the learned potential PET-MAD, 64 runs (170 atoms): 2,707 to 6,638 s each on 4 vCPUs (AMD EPYC, Intel Xeon).", "r²SCAN relaxation, 128 runs (170 atoms): 291 to 1,567 s each on 16 vCPUs (AMD EPYC, Intel Xeon).", "HSE06 single point, 4 runs (170 atoms): 476 to 1,054 s each on 16 vCPUs (AMD EPYC, Intel Xeon)."]}